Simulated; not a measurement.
{"formula": "ZnGa2Se4", "space_group": "I-4", "property": "point defect", "of": {"defect": "Se on Ga's site", "site": ["Ga", "2b", 0, 0, 0.5]}, "method": {"name": "HSE06 supercell at one k-point, with the atoms held where r²SCAN left them after a search in PBEsol, and corrected for its size", "program": "VASP 6.6.1, with our DFT code for the band gap and the permittivities, and pydefect 0.10.1 for the correction", "known_error": "This sort of defect wasn't checked systematically, but donors' levels deeper than 0.1 eV were 0.3 eV from measured ones on average, and anion vacancies' 0.5 eV."}, "notes": ["Only the nearest neighbours are listed, so longer bonds may be left out.", "The remaining notes are on the crystal's structure and ground state.", "The gap in r²SCAN is typically 20 to 30% too narrow, by our tests."], "caution": "Some of these results are doubtful; see the notes after them.", "values": {"host_band_gap_eV": 2.52, "stable_charges": [1, 0, -1], "transition_levels": [{"charges": "+1/0", "above_valence_band_eV": 0.91, "below_conduction_band_eV": 1.61}, {"charges": "0/-1", "above_valence_band_eV": 1.36, "below_conduction_band_eV": 1.15}]}, "structure": {"cell": {"a": 5.569, "c": 10.929}, "sites": [["Zn", "2a", 0, 0, 0], ["Ga", "2b", 0, 0, 0.5], ["Ga", "2c", 0, 0.5, 0.25], ["Se", "8g", 0.2362, 0.257, 0.6322]], "relaxed_in": "r²SCAN", "starting_structure": "a calculated one from the Materials Project"}, "ground_state": {"method": "r²SCAN", "program": "our DFT code", "energy_above_hull_meV_per_atom": 0, "magnetic_order": "none"}, "notes_on_the_results": {"notes": ["Charges from +3 to −3 were calculated, in a supercell of 56 atoms whose images lie 11.1 Å apart. There, at one mean-value k-point, away from Γ, VASP relaxed 21 defect structures with PBEsol, and then, with r²SCAN, the best at each charge that the defect held. A relaxation stops, often at its first step in the second functional, once it is predicted to gain under 4 meV more in the first or 8 meV in the second, and that gain is counted. One that runs out of steps may have up to 50 meV left. The size correction (after Kumagai and Oba) uses a static permittivity of 9.6 to 10.1 by axis. Of two sites it is on the one that is lowest at a charge of +3, by 0.06 eV in PBEsol. Its other charges were started only there, and on another site its levels may differ.", "VASP then ran HSE06 on five of the defect's structures and on the perfect cell, with the atoms held. Those are the states that were stable in r²SCAN or might become so, and the hybrid hasn't tested any other charge. The valence-band top is the perfect cell's highest level, moved by r²SCAN's step from its k-point to the true top, and the gap of 2.5 eV is HSE06's by our DFT code.", "As the Fermi level rises through the gap, the defect's charge goes from +1 to 0, then −1. (+1/0) lies 0.91 eV above the valence-band top and 1.61 eV below the conduction-band bottom. (0/−1) lies 1.36 eV above the valence-band top and 1.15 eV below the conduction-band bottom.", "Counting from the valence-band top, the study from r²SCAN's energies, in the same gap, has (+1/0) at 0.89 eV; (0/−1) at 1.39 eV; (−1/−3) at 2.44 eV.", "At a charge of +1, it has 4 Se at 2.53 to 2.64 Å, where Ga had 4 Se at 2.42 Å. At a charge of 0, with one unpaired electron and 87% of the atoms' spin on two Se, it has 4 Se at 2.54 to 3.03 Å, where Ga had 4 Se at 2.42 Å, and lies 0.6 Å off the site. At a charge of −1, it has 3 Se at 2.55 to 2.59 Å, where Ga had 4 Se at 2.42 Å (of which 1 Se is now 3.39 Å away), and lies 0.9 Å off the site.", "HSE06 often makes so wide a gap too narrow, by a few tenths of an eV or, in the widest, by over 2 eV, so levels may lie further from one edge or both than is given, and one just inside the true gap may be missed."]}, "run_times": {"this_property": ["Our DFT code, r²SCAN single point (7 atoms, 4×4×4 k-mesh): 7 s on 4 vCPUs (AMD EPYC).", "Our DFT code, HSE06 single point with band energies (7 atoms, 4×4×4 k-mesh, bands at 2 k-points): 37 s on 16 vCPUs (AMD EPYC).", "Our DFT code, r²SCAN single point with band energies (7 atoms, 128 k-points, bands at 4 k-points): 13 s on 4 vCPUs (AMD EPYC).", "Our DFT code, r²SCAN DFPT Γ-point phonons, permittivity and Born charges with their ground state (7 atoms, 5×5×5 k-mesh, further k-points of its own for the field's response): 41 s on 16 vCPUs (AMD EPYC).", "pydefect, finite-size charge corrections, 26 runs: 2 to 3 s each on 4 vCPUs (AMD EPYC), summing to 55 s.", "Its runs, timed or not, include those on the perfect crystal, and the semilocal search for the defect's structures."]}}